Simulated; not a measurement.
{"formula": "Y3TcO7", "space_group": "C222_1", "property": "magnetic ordering temperature, exchange couplings and magnons", "method": {"name": "r²SCAN linear response, with a classical Monte Carlo", "program": "The DFT code and UppASD 6.0.2"}, "notes": ["The spins are turned slightly, with all the electrons free to relax, and the energy is mapped on E = −Σ J e·e over pairs of unit vectors, so a positive J favours parallel spins.", "The magnons are from linear spin-wave theory without anisotropy.", "The Curie–Weiss temperature is much rougher than an ordering temperature, and can have the wrong sign where couplings compete.", "A coupling's neighbours are the number of such pairs that an atom of its first site has, on average.", "With the same couplings, quantum spins S would have mean-field and Curie–Weiss temperatures (S + 1)/S times as large as these classical ones.", "The remaining notes are on the crystal's structure and ground state.", "r²SCAN can choose the wrong magnetic order, or give one to a crystal that really has none."], "caution": "The crystal's structure or ground state is in some doubt; see the notes after the results.", "structure": {"cell": {"a": 7.49, "b": 10.434, "c": 7.386}, "sites": [["Y", "4a", 0.0427, 0, 0], ["Y", "8c", 0.2312, 0.269, 0.7583], ["Tc", "4a", 0.503, 0, 0], ["O", "4b", 0, 0.1297, 0.25], ["O", "4b", 0, 0.5714, 0.25], ["O", "4b", 0, 0.8624, 0.25], ["O", "8c", 0.1706, 0.3704, 0.0412], ["O", "8c", 0.2034, 0.3776, 0.4766]], "relaxed_in": "r²SCAN", "starting_structure": "a calculated one from the Alexandria database"}, "values": {"neel_temperature_K": 38, "mean_field_temperature_K": 94, "curie_weiss_temperature_K": -78, "model_keeps_the_order": true, "magnon_bandwidth_meV": 28, "fastest_magnon_speed_km_per_s": 14, "slowest_magnon_speed_km_per_s": 4.1, "mean_spins_with_what_they_induce_μB": {"Tc": 1.9}, "chief_couplings": [{"pair": "Tc–Tc", "distance_Å": 3.69, "neighbours": 2, "spins": "opposed", "J_meV": -10.7}, {"pair": "Tc–Tc", "distance_Å": 6.42, "neighbours": 4, "spins": "parallel", "J_meV": 0.47}, {"pair": "Tc–Tc", "distance_Å": 7.39, "neighbours": 4, "spins": "opposed", "J_meV": -0.36}, {"pair": "Tc–Tc", "distance_Å": 7.39, "neighbours": 2, "spins": "parallel", "J_meV": 0.13}]}, "ground_state": {"method": "r²SCAN", "program": "dft", "energy_above_hull_meV_per_atom": 12, "magnetic_order": "antiferromagnetic"}, "notes_on_the_results": {"notes": ["In this calculation it is an insulator.", "All of one atom's couplings add up to: Tc +24.3 meV. In such a sum each counts as positive where it favours this order. The model fades them out between 7 and 14 Å, and each sum is of the faded ones, though the chief couplings are given whole. In the model, parallel spins lie 22 meV per spin above this order, with the structure held.", "In the model this order is stable against every small turn, so no spiral, canting or other order lies lower.", "The response is on a k-mesh of 125 points, with a smearing of 0.05 eV.", "Moments on 4d and 5d elements, here Tc, often shrink when they're turned far, which this model leaves out.", "The remaining notes are on the crystal's structure and ground state.", "Without a U, the gap in r²SCAN of a compound with moments on an open d shell can be several times too narrow."]}, "run_times": {"this_property": ["r²SCAN single point (22 atoms, 60 k-points, spin-polarised, light settings): 14 s on 16 vCPUs (Intel Xeon).", "r²SCAN single point with exchange couplings (22 atoms, 5×5×5 k-mesh, spin-polarised): 8.8 min on 16 vCPUs (Intel Xeon).", "UppASD, classical Heisenberg Monte Carlo temperature scan with the model's ground state and spin waves (2 spins and 82 couplings per cell, supercells of some thousands of spins): 97 s on 2 vCPUs (AMD EPYC).", "Together these used 2.5 vCPU-hours."]}}